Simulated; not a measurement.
{"formula": "Cu2Pt(NH3)2(CN)6", "space_group": "P-3m1", "property": "orbital make-up of the electronic states", "method": {"name": "r²SCAN+rVV10, with Löwdin's projections of the states", "program": "our DFT code", "known_error": "In our tests on 61 crystals, our DFT code and VASP agreed within 0.05 eV on a centre and 1 point on a share nine times in ten, but another choice of orbitals often changes a share by 10 to 60% of itself, and typically moves a centre by 0.1 eV, or by 0.3 for an early metal's d and 0.7 for a metal's p."}, "notes": ["Our DFT code projects the states on free atoms' orbitals, made orthogonal by Löwdin's method, and our own script averages over energy, so counts and shares are approximate.", "A shell's centre is the mean energy of the middle 80% of its filled states, over all its element's atoms, and its marks are the means around their 10% and 90% points. Its count includes its share of the bonds, so a formally empty shell has one too.", "What a shell has below the lowest energy that is counted, as in the 2s bands of N, O and F, is left out, so its count can be short.", "Energies are from the valence-band top, and states are counted down to −12 eV. A shell may have gaps between its marks, so its centre is a mean and needn't be a level. Weight in a distant band can pull a mark far out, and the centre too.", "The shares of the highest filled and the lowest empty state are means over any states that are degenerate with them. Those within 0.3 eV can differ, since a flatter band nearby can outweigh that state.", "These states are calculated without spin–orbit coupling, which would split Pt 5d.", "The remaining notes are on the crystal's structure and ground state.", "The gap in r²SCAN+rVV10 is typically 20 to 30% too narrow, by our tests."], "caution": "Some of these results are doubtful; see the notes after them.", "values": {"filled_shells": {"Cu 3d": {"electrons_per_atom": 9.6, "centre_eV": -0.62, "lower_mark_eV": -3.5, "upper_mark_eV": -0.1}, "Pt 5d": {"electrons_per_atom": 8.2, "centre_eV": -7.29, "lower_mark_eV": -10.4, "upper_mark_eV": -3.8}, "C 2p": {"electrons_per_atom": 2.6, "centre_eV": -5.51, "lower_mark_eV": -9.6, "upper_mark_eV": -2.8}, "N 2p": {"electrons_per_atom": 3.8, "centre_eV": -5.59, "lower_mark_eV": -8.1, "upper_mark_eV": -3.7}, "H 1s": {"electrons_per_atom": 0.4, "centre_eV": -7.88, "lower_mark_eV": -8.0, "upper_mark_eV": -7.0}}, "shares_within_0.3_eV_of_the_valence_band_top_percent": {"Cu 3d": 80, "N 2p": 8, "C 2p": 5, "Pt 5d": 1, "the rest": 6}, "shares_within_0.3_eV_of_the_conduction_band_bottom_percent": {"Pt 5d": 30, "C 2p": 14, "N 2p": 5, "H 1s": 1, "the rest": 51}, "shares_of_the_highest_filled_state_percent": {"Cu 3d": 76, "N 2p": 13, "C 2p": 4, "Pt 5d": 1, "the rest": 5}, "shares_of_the_lowest_empty_state_percent": {"Pt 5d": 29, "C 2p": 13, "N 2p": 4, "H 1s": 1, "the rest": 53}}, "structure": {"cell": {"a": 7.713, "c": 5.727}, "sites": [["Cu", "2d", "1/3", "2/3", 0.4195], ["Pt", "1a", 0, 0, 0], ["C", "6i", 0.1242, 0.8758, 0.1979], ["N", "2d", "1/3", "2/3", 0.7777], ["N", "6i", 0.1992, 0.8008, 0.2988], ["H", "6i", 0.4035, 0.5965, 0.8458]], "relaxed_in": "r²SCAN+rVV10", "starting_structure": "a calculated one from the Materials Cloud three-dimensional crystals database, as copied in the data set Massive Atomic Diversity"}, "ground_state": {"method": "r²SCAN+rVV10", "program": "our DFT code", "energy_above_hull_meV_per_atom": 263, "magnetic_order": "none"}, "notes_on_the_results": {"notes": ["The rest of the states lies in shells that aren't named, such as most elements' outer s, or in no orbital, as between the atoms. At the conduction-band bottom it is so large that the named shells are a poor description. Most metals' empty p shells aren't projected on, so their neighbours' counts and shares take in part of that weight.", "The remaining notes are on the crystal's structure and ground state.", "The crystal's relaxation moved far from the starting structure."]}, "run_times": {"this_property": ["Our DFT code, r²SCAN+rVV10 single point with density of states (23 atoms, 80 k-points, 810-point k-mesh for the density of states): 26 s on 16 vCPUs (AMD EPYC)."]}}